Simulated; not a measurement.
{"formula": "VBO3", "space_group": "R-3c", "property": "relaxed structure and ground state", "method": {"name": "vdW-DF3-opt2", "program": "VASP 6.6.1", "in_general": "The crystal is relaxed with density functional theory in VASP, a plane-wave PAW code, using vdW-DF3-opt2, a nonlocal van der Waals functional, with spin. DFT starts from a learned potential's guess (PET-MAD or PET-OMat) where that lies near the starting structure, and from the starting structure too where the guess goes far. A few collinear magnetic orders are tried wherever a moment survives, and the relaxation keeps the starting symmetry unless such an order lowers it. All this is at 0 K, for perfectly ordered crystals, without zero-point energy, spin–orbit coupling or a Hubbard U. VASP gives the energies, forces and stresses, and our own optimiser moves the atoms and the cell, with the stress corrected for the finite cutoff.", "caveats": ["This functional's exchange is a GGA's, which makes a magnetic insulator's gap far too narrow, or closes it. In our test rev-vdW-DF2 gave NiCl₂ 1.0 eV, where HSE06 gave 4.2.", "The ground state's runs didn't search the filling of the open d or f shell, so a state of lower energy, perhaps with a gap, may have been missed."]}, "notes": ["This functional's exchange is a GGA's, which makes a magnetic insulator's gap far too narrow, or closes it. In our test rev-vdW-DF2 gave NiCl₂ 1.0 eV, where HSE06 gave 4.2."], "values": {"volume_Å3_per_atom": 8.89, "density_g_per_cm3": 4.1, "formation_energy_eV_per_atom": -2.494, "band_gap_eV": 0.0, "magnetic_order": "ferromagnetic", "net_spin_moment_μB_per_formula_unit": 2.0, "largest_atomic_spin_moment_μB": 1.57}, "structure": {"cell": {"a": 4.618, "c": 14.442}, "sites": [["V", "6b", 0, 0, 0], ["B", "6a", 0, 0, 0.25], ["O", "18e", 0.3, 0, 0.25]], "relaxed_in": "vdW-DF3-opt2", "starting_structure": "a measured one from the Crystallography Open Database", "before_relaxation": {"space_group": "R-3c", "cell": {"a": 4.62, "c": 14.509}, "sites": [["V", "6b", 0, 0, 0], ["B", "6a", 0, 0, 0.25], ["O", "18e", 0.3003, 0, 0.25]]}}, "measured": ["Measured at an unlisted temperature: a = 4.620 Å and c = 14.509 Å (Huppertz and Haberer, Zeitschrift für Naturforschung B 63, 713, 2008; COD 7209472). That crystal was made under high pressure. The relaxed volume is 0.6% smaller. In the measured cell, the relaxed fractional coordinates put every atom within 0.01 Å of its measured place."], "notes_on_the_results": {"notes": ["Relaxed VBO₃: space group R-3c, 10 atoms in the primitive cell, 8.89 Å³ per atom, 4.10 g/cm³", "Neighbours: V has 6 O at 2.02 Å [VO₆ octahedron]. B has 3 O at 1.39 Å. O has 1 B at 1.39 Å and 2 V at 2.02 Å. The shortest V–V distance is 3.59 Å.", "Formation energy: −2.494 eV per atom, from bcc V (space group Im-3m), α-rhombohedral B (space group R-3m) and O₂ molecules.", "Magnetism: ferromagnetic, with a net moment of 2.00 μB per formula unit (μ₀M = 0.524 T). The moments within atomic spheres, whose radii are about 0.4 of each atom's shortest bond and so grow with it, are V 1.57 μB.", "This is the lowest state found from eight collinear starts. On the structure relaxed from parallel spins, rougher runs with fewer k-points give the states these energies in meV per V, by the share of V–V pairs that are opposed: parallel, 0; 1/6 at 3.59 Å and 1/3 at 4.62 Å, +23; 1/3 at 3.59 Å and 2/3 at 4.62 Å, +46; half at 3.59 Å and 2/3 at 4.62 Å, +59; all at 3.59 Å and none at 4.62 Å, +116. With each relaxed and with the full k-points, the best other state of short period lies 45 meV per V higher. An order that turns over less often, as with two layers up and two down, or unevenly, as with one spin in four, lies closer to parallel spins, at +22 meV per V with the full k-points, but isn't counted as the best other state. The list leaves out further states, from +63 up.", "The V ions lie on a symmetry axis with their d level partly filled, and no run started from a Jahn–Teller distortion that alternates from ion to ion. So vdW-DF3-opt2 could have missed a gap that needs such a distortion, or an order of the orbitals or charges.", "Band gap (vdW-DF3-opt2): none, so it is a metal. The density of states at the Fermi level, averaged over about 0.1 eV, is 0.38 per eV per atom. Its spin polarisation is 100%, in favour of the majority spin. It is a half-metal: the minority spin has a gap of 3.93 eV, with the Fermi level 2.79 eV above the gap's lower edge."]}, "run_times": {"this_calculation": ["The learned potential PET-OMat, first guess at the structure, which DFT may not use (10 atoms): 8 s on 4 vCPUs (AMD EPYC).", "VASP, vdW-DF3-opt2 single point, 8 runs (10 atoms): from 32 s (4×4×4 k-mesh, spin-polarised, light settings) to 3.1 min (864 k-points, spin-polarised) on 16 vCPUs, summing to 11 min.", "VASP, vdW-DF3-opt2 single point, 7 runs (spin-polarised): from 85 s (20 atoms, 98 k-points, light settings) to 20 min (40 atoms, 216 k-points) on 32 vCPUs, summing to 43 min.", "The learned potential PET-OMat, finite-difference Hessian to precondition DFT's relaxation, 4 runs: from 8 s (10 atoms) to 13 s (20 atoms) on 4 vCPUs, summing to 40 s.", "VASP, vdW-DF3-opt2 relaxation (10 atoms, 245 k-points, spin-polarised, 4 steps): 3.1 min on 16 vCPUs (AMD EPYC).", "VASP, vdW-DF3-opt2 relaxation, 3 runs (spin-polarised): from 13 min (20 atoms, 120 k-points, 3 steps) to 25 min (40 atoms, 72 k-points, 4 steps) on 32 vCPUs, summing to 53 min.", "VASP, vdW-DF3-opt2 single point with band energies (10 atoms, 864 k-points, bands at 174 k-points, spin-polarised): 5.6 min on 16 vCPUs (Intel Xeon).", "Together these used 57 vCPU-hours."]}}